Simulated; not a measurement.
{"formula": "Sc2MgS", "space_group": "R-3m", "property": "plasma frequency and Fermi velocity", "method": {"name": "r²SCAN", "program": "The DFT code and BoltzTraP2 26.3.1", "known_error": "In our tests on 28 metals, its plasma frequencies missed the measured ones by 13% in the median and were mostly too high, most of all in the magnets Fe and FeSn, at 1.7 and 2.6 times the measured."}, "notes": ["BoltzTraP2 interpolated the bands from 256 irreducible k-points. The sums over the Fermi surface are at 300 K, without spin–orbit coupling. The plasma frequency is Drude's, unscreened. All electrons are taken to have one mean free path λ, which isn't calculated. Correlations that make electrons heavier are left out."], "values": {"plasma_frequency_eV": 3.17, "rms_fermi_velocity_1e5_m_per_s": 3.48, "resistivity_times_mean_free_path_1e-16_ohm_m2": 18.4, "lowest_plasma_frequency_eV": 3.15, "highest_plasma_frequency_eV": 3.21, "resistivity_times_mean_free_path_along_best_axis_1e-16_ohm_m2": 18.2, "resistivity_times_mean_free_path_along_worst_axis_1e-16_ohm_m2": 18.5}, "structure": {"cell": {"a": 3.52, "c": 24.052}, "sites": [["Sc", "6c", 0, 0, 0.2293], ["Mg", "3a", 0, 0, 0], ["S", "3b", 0, 0, 0.5]], "relaxed_in": "r²SCAN", "starting_structure": "a calculated one from the Alexandria database"}, "ground_state": {"method": "r²SCAN", "program": "dft", "energy_above_hull_meV_per_atom": 37, "magnetic_order": "none"}, "notes_on_the_results": {"notes": ["The plasma frequency is 3.15 eV in the ab plane and 3.21 along c, with a root mean square of 3.17. On their own k-mesh, these sums have 0.68 states per eV and atom at the Fermi level.", "The resistivity times λ is 18.5 × 10⁻¹⁶ Ω m² in the ab plane and 18.2 along c, with a harmonic mean of 18.4."]}, "run_times": {"this_property": ["r²SCAN single point with band energies, 3 runs (4 atoms, 578 k-points): from 9 s (bands at 111 k-points) to 13 s (bands at 320 k-points) on 4 vCPUs (AMD EPYC), summing to 33 s.", "BoltzTraP2, band interpolation and Boltzmann transport, 2 runs (4 atoms, 2 bands): 2 s (111 irreducible k-points) and 3 s (256 irreducible k-points) on 4 vCPUs (AMD EPYC).", "Together these used 2.5 vCPU-minutes."]}}